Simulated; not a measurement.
{"series": "On α-AlF₃(11-20), one Al atom takes one NMe₂ after another", "what_changes": "their number", "about": "These values are gathered from the members' own records, and the series may have further members that aren't given here. A pair of members is compared in the methods that have both. The methods disagree on it if two put it in opposite orders, each by more than any stated margin, and it's otherwise too close to tell if one is within that margin. Signs are counted likewise. A percentage is null where the mean size is within the margin. Agreement between methods doesn't show that they're right.", "quantities": [{"quantity": "the energy to take up the last ligand from its acid, in eV", "methods_and_checks": ["A model of a step in thermal atomic layer etching. Materials and reagents are varied systematically, so this pair needn't be a known or workable etch. Each value is the energy of its equation's right side less the left, so a large positive one is a very unfavourable step. What isn't in square brackets is a gas. Each gas is the one written molecule, though some would condense or form dimers, as those of Al and Ga do strongly. Plane-wave PAW DFT, with no zero-point terms. Learned potentials proposed the structures, r²SCAN+rVV10 converged them, and any other method is a single point on those. RPBE has no dispersion term, so can put a state that dispersion binds, as it does a large adsorbed molecule, far too high. This sort missed our check against the temperatures at which chlorosilanes and TiCl₄ begin to etch fluoride powders, which tests only an order. Over 17 cases, the energy of an atom's whole removal from one flat face in r²SCAN+rVV10 put 28 of 38 like pairs (74%) in the measured order, where the mark was 75% and chance gives 50%. Those cases rest on seven slabs, and no other ligand or sort of surface was tested. With two or more ligands on the atom, one search alone can miss a far lower form. "], "members": [{"member": "1", "note": "[surface] + HNMe₂ → [Al with 1 NMe₂] + HF. NMe₂ is dimethylamide.", "r²SCAN+rVV10": 0.68, "HSE06-D3(BJ)": 0.63, "rev-vdW-DF2": 0.62, "RPBE": 1.17, "ωB97M-V": 0.6}, {"member": "2", "note": "[Al with 1 NMe₂] + HNMe₂ → [Al with 2 NMe₂] + HF. NMe₂ is dimethylamide.", "r²SCAN+rVV10": 0.99, "HSE06-D3(BJ)": 0.98, "rev-vdW-DF2": 0.96, "RPBE": 1.69, "ωB97M-V": 0.89}, {"member": "3", "note": "[Al with 2 NMe₂] + HNMe₂ → [Al with 3 NMe₂] + HF. NMe₂ is dimethylamide. By a learned potential, the surface with 3 NMe₂ on its Al atom and 3 F fewer is metastable by about 1.1 eV.", "r²SCAN+rVV10": 2.29, "HSE06-D3(BJ)": 2.1, "rev-vdW-DF2": 2.13, "RPBE": 2.42, "ωB97M-V": 2.19}], "agreement": {"margin": 0.03, "all methods but RPBE": {"on_each_member's_sign": {"agree": 3, "disagree": 0}, "on_each_pair's_order": {"agree": 3, "disagree": 0}}, "all methods": {"on_each_member's_sign": {"agree": 3, "disagree": 0}, "on_each_pair's_order": {"agree": 3, "disagree": 0}}, "HSE06-D3(BJ) against r²SCAN+rVV10": {"on_each_member's_sign": {"agree": 3, "disagree": 0}, "on_each_pair's_order": {"agree": 3, "disagree": 0}, "mean_difference": -0.0833, "mean_absolute_difference_as_percent_of_the_mean_size": 6.3, "mean_absolute_difference_in_changes_between_members_as_percent_of_their_mean_size": 11.2}, "rev-vdW-DF2 against r²SCAN+rVV10": {"on_each_member's_sign": {"agree": 3, "disagree": 0}, "on_each_pair's_order": {"agree": 3, "disagree": 0}, "mean_difference": -0.0833, "mean_absolute_difference_as_percent_of_the_mean_size": 6.3, "mean_absolute_difference_in_changes_between_members_as_percent_of_their_mean_size": 8.1}, "ωB97M-V against r²SCAN+rVV10": {"on_each_member's_sign": {"agree": 3, "disagree": 0}, "on_each_pair's_order": {"agree": 3, "disagree": 0}, "mean_difference": -0.0933, "mean_absolute_difference_as_percent_of_the_mean_size": 7.1, "mean_absolute_difference_in_changes_between_members_as_percent_of_their_mean_size": 1.2}, "RPBE against r²SCAN+rVV10": {"on_each_member's_sign": {"agree": 3, "disagree": 0}, "on_each_pair's_order": {"agree": 3, "disagree": 0}, "mean_difference": 0.44, "mean_absolute_difference_as_percent_of_the_mean_size": 33.3, "mean_absolute_difference_in_changes_between_members_as_percent_of_their_mean_size": 35.4}}}, {"quantity": "the energy for the atom to leave with its ligands, in eV", "methods_and_checks": ["A model of a step in thermal atomic layer etching. Materials and reagents are varied systematically, so this pair needn't be a known or workable etch. Each value is the energy of its equation's right side less the left, so a large positive one is a very unfavourable step. What isn't in square brackets is a gas. Each gas is the one written molecule, though some would condense or form dimers, as those of Al and Ga do strongly. Plane-wave PAW DFT, with no zero-point terms. Learned potentials proposed the structures, r²SCAN+rVV10 converged them, and any other method is a single point on those. RPBE has no dispersion term, so can put a state that dispersion binds, as it does a large adsorbed molecule, far too high. This sort missed our check against the temperatures at which chlorosilanes and TiCl₄ begin to etch fluoride powders, which tests only an order. Over 17 cases, the energy of an atom's whole removal from one flat face in r²SCAN+rVV10 put 28 of 38 like pairs (74%) in the measured order, where the mark was 75% and chance gives 50%. Those cases rest on seven slabs, and no other ligand or sort of surface was tested. With two or more ligands on the atom, one search alone can miss a far lower form. "], "members": [{"member": "1", "note": "[Al with 1 NMe₂] → [vacancy] + AlF₂(NMe₂). In r²SCAN+rVV10 the vacancy can heal by 0.9 eV.", "r²SCAN+rVV10": 4.5, "HSE06-D3(BJ)": 4.1, "rev-vdW-DF2": 3.75, "RPBE": 1.98, "ωB97M-V": 4.32}, {"member": "2", "note": "[Al with 2 NMe₂] → [vacancy] + AlF(NMe₂)₂. In r²SCAN+rVV10 the vacancy can heal by 0.9 eV.", "r²SCAN+rVV10": 4.63, "HSE06-D3(BJ)": 4.17, "rev-vdW-DF2": 3.86, "RPBE": 1.47, "ωB97M-V": 4.52}, {"member": "3", "note": "[Al with 3 NMe₂] → [vacancy] + Al(NMe₂)₃. By a learned potential, the surface with 3 NMe₂ on its Al atom and 3 F fewer is metastable by about 1.1 eV. In r²SCAN+rVV10 the vacancy can heal by 0.9 eV.", "r²SCAN+rVV10": 3.5, "HSE06-D3(BJ)": 3.17, "rev-vdW-DF2": 2.84, "RPBE": 0.34, "ωB97M-V": 3.46}], "agreement": {"margin": 0.03, "all methods but RPBE": {"on_each_member's_sign": {"agree": 3, "disagree": 0}, "on_each_pair's_order": {"agree": 3, "disagree": 0}}, "all methods": {"on_each_member's_sign": {"agree": 3, "disagree": 0}, "on_each_pair's_order": {"agree": 2, "disagree": 1}}, "HSE06-D3(BJ) against r²SCAN+rVV10": {"on_each_member's_sign": {"agree": 3, "disagree": 0}, "on_each_pair's_order": {"agree": 3, "disagree": 0}, "mean_difference": -0.397, "mean_absolute_difference_as_percent_of_the_mean_size": 9.4, "mean_absolute_difference_in_changes_between_members_as_percent_of_their_mean_size": 11.5}, "rev-vdW-DF2 against r²SCAN+rVV10": {"on_each_member's_sign": {"agree": 3, "disagree": 0}, "on_each_pair's_order": {"agree": 3, "disagree": 0}, "mean_difference": -0.727, "mean_absolute_difference_as_percent_of_the_mean_size": 17.3, "mean_absolute_difference_in_changes_between_members_as_percent_of_their_mean_size": 9.7}, "ωB97M-V against r²SCAN+rVV10": {"on_each_member's_sign": {"agree": 3, "disagree": 0}, "on_each_pair's_order": {"agree": 3, "disagree": 0}, "mean_difference": -0.11, "mean_absolute_difference_as_percent_of_the_mean_size": 2.6, "mean_absolute_difference_in_changes_between_members_as_percent_of_their_mean_size": 12.4}, "RPBE against r²SCAN+rVV10": {"on_each_member's_sign": {"agree": 3, "disagree": 0}, "on_each_pair's_order": {"agree": 2, "disagree": 1}, "mean_difference": -2.95, "mean_absolute_difference_as_percent_of_the_mean_size": 70.0, "mean_absolute_difference_in_changes_between_members_as_percent_of_their_mean_size": 56.6}}}, {"quantity": "the energy of the whole removal from this site, in eV", "methods_and_checks": ["A model of a step in thermal atomic layer etching. Materials and reagents are varied systematically, so this pair needn't be a known or workable etch. Each value is the energy of its equation's right side less the left, so a large positive one is a very unfavourable step. What isn't in square brackets is a gas. Each gas is the one written molecule, though some would condense or form dimers, as those of Al and Ga do strongly. Plane-wave PAW DFT, with no zero-point terms. Learned potentials proposed the structures, r²SCAN+rVV10 converged them, and any other method is a single point on those. RPBE has no dispersion term, so can put a state that dispersion binds, as it does a large adsorbed molecule, far too high. This sort missed our check against the temperatures at which chlorosilanes and TiCl₄ begin to etch fluoride powders, which tests only an order. Over 17 cases, the energy of an atom's whole removal from one flat face in r²SCAN+rVV10 put 28 of 38 like pairs (74%) in the measured order, where the mark was 75% and chance gives 50%. Those cases rest on seven slabs, and no other ligand or sort of surface was tested. With two or more ligands on the atom, one search alone can miss a far lower form. "], "members": [{"member": "1", "note": "[surface] + HNMe₂ → [vacancy] + AlF₂(NMe₂) + HF. In r²SCAN+rVV10 the vacancy can heal by 0.9 eV.", "r²SCAN+rVV10": 5.17, "HSE06-D3(BJ)": 4.74, "rev-vdW-DF2": 4.37, "RPBE": 3.16, "ωB97M-V": 4.92}, {"member": "2", "note": "[surface] + 2 HNMe₂ → [vacancy] + AlF(NMe₂)₂ + 2 HF. In r²SCAN+rVV10 the vacancy can heal by 0.9 eV.", "r²SCAN+rVV10": 6.29, "HSE06-D3(BJ)": 5.79, "rev-vdW-DF2": 5.43, "RPBE": 4.34, "ωB97M-V": 6.01}, {"member": "3", "note": "[surface] + 3 HNMe₂ → [vacancy] + Al(NMe₂)₃ + 3 HF. In r²SCAN+rVV10 the vacancy can heal by 0.9 eV.", "r²SCAN+rVV10": 7.46, "HSE06-D3(BJ)": 6.89, "rev-vdW-DF2": 6.54, "RPBE": 5.63, "ωB97M-V": 7.14}], "agreement": {"margin": 0.03, "all methods but RPBE": {"on_each_member's_sign": {"agree": 3, "disagree": 0}, "on_each_pair's_order": {"agree": 3, "disagree": 0}}, "all methods": {"on_each_member's_sign": {"agree": 3, "disagree": 0}, "on_each_pair's_order": {"agree": 3, "disagree": 0}}, "HSE06-D3(BJ) against r²SCAN+rVV10": {"on_each_member's_sign": {"agree": 3, "disagree": 0}, "on_each_pair's_order": {"agree": 3, "disagree": 0}, "mean_difference": -0.5, "mean_absolute_difference_as_percent_of_the_mean_size": 7.9, "mean_absolute_difference_in_changes_between_members_as_percent_of_their_mean_size": 6.1}, "rev-vdW-DF2 against r²SCAN+rVV10": {"on_each_member's_sign": {"agree": 3, "disagree": 0}, "on_each_pair's_order": {"agree": 3, "disagree": 0}, "mean_difference": -0.86, "mean_absolute_difference_as_percent_of_the_mean_size": 13.6, "mean_absolute_difference_in_changes_between_members_as_percent_of_their_mean_size": 5.2}, "ωB97M-V against r²SCAN+rVV10": {"on_each_member's_sign": {"agree": 3, "disagree": 0}, "on_each_pair's_order": {"agree": 3, "disagree": 0}, "mean_difference": -0.283, "mean_absolute_difference_as_percent_of_the_mean_size": 4.5, "mean_absolute_difference_in_changes_between_members_as_percent_of_their_mean_size": 3.1}, "RPBE against r²SCAN+rVV10": {"on_each_member's_sign": {"agree": 3, "disagree": 0}, "on_each_pair's_order": {"agree": 3, "disagree": 0}, "mean_difference": -1.93, "mean_absolute_difference_as_percent_of_the_mean_size": 30.6, "mean_absolute_difference_in_changes_between_members_as_percent_of_their_mean_size": 7.9}}}, {"quantity": "the energy of the whole removal from the bulk crystal, in eV", "methods_and_checks": ["A model of a step in thermal atomic layer etching. Materials and reagents are varied systematically, so this pair needn't be a known or workable etch. Each value is the energy of its equation's right side less the left, so a large positive one is a very unfavourable step. What isn't in square brackets is a gas. Each gas is the one written molecule, though some would condense or form dimers, as those of Al and Ga do strongly. Plane-wave PAW DFT, with no zero-point terms. Learned potentials proposed the structures, r²SCAN+rVV10 converged them, and any other method is a single point on those. RPBE has no dispersion term, so can put a state that dispersion binds, as it does a large adsorbed molecule, far too high. This sort missed our check against the temperatures at which chlorosilanes and TiCl₄ begin to etch fluoride powders, which tests only an order. Over 17 cases, the energy of an atom's whole removal from one flat face in r²SCAN+rVV10 put 28 of 38 like pairs (74%) in the measured order, where the mark was 75% and chance gives 50%. Those cases rest on seven slabs, and no other ligand or sort of surface was tested. With two or more ligands on the atom, one search alone can miss a far lower form. "], "members": [{"member": "1", "note": "[Al's share of the crystal] + HNMe₂ → AlF₂(NMe₂) + HF.", "r²SCAN+rVV10": 4.32, "HSE06-D3(BJ)": 3.97, "rev-vdW-DF2": 3.67, "RPBE": 2.73, "ωB97M-V": 4.12}, {"member": "2", "note": "[Al's share of the crystal] + 2 HNMe₂ → AlF(NMe₂)₂ + 2 HF.", "r²SCAN+rVV10": 5.44, "HSE06-D3(BJ)": 5.02, "rev-vdW-DF2": 4.74, "RPBE": 3.92, "ωB97M-V": 5.21}, {"member": "3", "note": "[Al's share of the crystal] + 3 HNMe₂ → Al(NMe₂)₃ + 3 HF.", "r²SCAN+rVV10": 6.61, "HSE06-D3(BJ)": 6.12, "rev-vdW-DF2": 5.85, "RPBE": 5.2, "ωB97M-V": 6.34}], "agreement": {"margin": 0.03, "all methods but RPBE": {"on_each_member's_sign": {"agree": 3, "disagree": 0}, "on_each_pair's_order": {"agree": 3, "disagree": 0}}, "all methods": {"on_each_member's_sign": {"agree": 3, "disagree": 0}, "on_each_pair's_order": {"agree": 3, "disagree": 0}}, "HSE06-D3(BJ) against r²SCAN+rVV10": {"on_each_member's_sign": {"agree": 3, "disagree": 0}, "on_each_pair's_order": {"agree": 3, "disagree": 0}, "mean_difference": -0.42, "mean_absolute_difference_as_percent_of_the_mean_size": 7.7, "mean_absolute_difference_in_changes_between_members_as_percent_of_their_mean_size": 6.1}, "rev-vdW-DF2 against r²SCAN+rVV10": {"on_each_member's_sign": {"agree": 3, "disagree": 0}, "on_each_pair's_order": {"agree": 3, "disagree": 0}, "mean_difference": -0.703, "mean_absolute_difference_as_percent_of_the_mean_size": 12.9, "mean_absolute_difference_in_changes_between_members_as_percent_of_their_mean_size": 4.8}, "ωB97M-V against r²SCAN+rVV10": {"on_each_member's_sign": {"agree": 3, "disagree": 0}, "on_each_pair's_order": {"agree": 3, "disagree": 0}, "mean_difference": -0.233, "mean_absolute_difference_as_percent_of_the_mean_size": 4.3, "mean_absolute_difference_in_changes_between_members_as_percent_of_their_mean_size": 3.1}, "RPBE against r²SCAN+rVV10": {"on_each_member's_sign": {"agree": 3, "disagree": 0}, "on_each_pair's_order": {"agree": 3, "disagree": 0}, "mean_difference": -1.51, "mean_absolute_difference_as_percent_of_the_mean_size": 27.6, "mean_absolute_difference_in_changes_between_members_as_percent_of_their_mean_size": 7.9}}}, {"quantity": "the energy to take up the last ligand from another reagent, in eV", "methods_and_checks": ["A model of a step in thermal atomic layer etching. Materials and reagents are varied systematically, so this pair needn't be a known or workable etch. Each value is the energy of its equation's right side less the left, so a large positive one is a very unfavourable step. What isn't in square brackets is a gas. Each gas is the one written molecule, though some would condense or form dimers, as those of Al and Ga do strongly. Plane-wave PAW DFT, with no zero-point terms. Learned potentials proposed the structures, r²SCAN+rVV10 converged them, and any other method is a single point on those. RPBE has no dispersion term, so can put a state that dispersion binds, as it does a large adsorbed molecule, far too high. This sort missed our check against the temperatures at which chlorosilanes and TiCl₄ begin to etch fluoride powders, which tests only an order. Over 17 cases, the energy of an atom's whole removal from one flat face in r²SCAN+rVV10 put 28 of 38 like pairs (74%) in the measured order, where the mark was 75% and chance gives 50%. Those cases rest on seven slabs, and no other ligand or sort of surface was tested. With two or more ligands on the atom, one search alone can miss a far lower form. "], "members": [{"member": "1", "note": "[surface] + Ga(NMe₂)₃ → [Al with 1 NMe₂] + GaF(NMe₂)₂.", "r²SCAN+rVV10": -0.06, "HSE06-D3(BJ)": -0.05, "rev-vdW-DF2": -0.08, "RPBE": 0.26, "ωB97M-V": -0.1}, {"member": "2", "note": "[Al with 1 NMe₂] + Ga(NMe₂)₃ → [Al with 2 NMe₂] + GaF(NMe₂)₂.", "r²SCAN+rVV10": 0.26, "HSE06-D3(BJ)": 0.3, "rev-vdW-DF2": 0.27, "RPBE": 0.78, "ωB97M-V": 0.19}, {"member": "3", "note": "[Al with 2 NMe₂] + Ga(NMe₂)₃ → [Al with 3 NMe₂] + GaF(NMe₂)₂. By a learned potential, the surface with 3 NMe₂ on its Al atom and 3 F fewer is metastable by about 1.1 eV.", "r²SCAN+rVV10": 1.56, "HSE06-D3(BJ)": 1.41, "rev-vdW-DF2": 1.44, "RPBE": 1.5, "ωB97M-V": 1.49}], "agreement": {"margin": 0.03, "all methods but RPBE": {"on_each_member's_sign": {"agree": 3, "disagree": 0}, "on_each_pair's_order": {"agree": 3, "disagree": 0}}, "all methods": {"on_each_member's_sign": {"agree": 2, "disagree": 1}, "on_each_pair's_order": {"agree": 3, "disagree": 0}}, "HSE06-D3(BJ) against r²SCAN+rVV10": {"on_each_member's_sign": {"agree": 3, "disagree": 0}, "on_each_pair's_order": {"agree": 3, "disagree": 0}, "mean_difference": -0.0333, "mean_absolute_difference_as_percent_of_the_mean_size": 10.6, "mean_absolute_difference_in_changes_between_members_as_percent_of_their_mean_size": 11.7}, "rev-vdW-DF2 against r²SCAN+rVV10": {"on_each_member's_sign": {"agree": 3, "disagree": 0}, "on_each_pair's_order": {"agree": 3, "disagree": 0}, "mean_difference": -0.0433, "mean_absolute_difference_as_percent_of_the_mean_size": 8.0, "mean_absolute_difference_in_changes_between_members_as_percent_of_their_mean_size": 8.0}, "ωB97M-V against r²SCAN+rVV10": {"on_each_member's_sign": {"agree": 3, "disagree": 0}, "on_each_pair's_order": {"agree": 3, "disagree": 0}, "mean_difference": -0.06, "mean_absolute_difference_as_percent_of_the_mean_size": 9.6, "mean_absolute_difference_in_changes_between_members_as_percent_of_their_mean_size": 1.9}, "RPBE against r²SCAN+rVV10": {"on_each_member's_sign": {"agree": 2, "disagree": 1}, "on_each_pair's_order": {"agree": 3, "disagree": 0}, "mean_difference": 0.26, "mean_absolute_difference_as_percent_of_the_mean_size": 47.9, "mean_absolute_difference_in_changes_between_members_as_percent_of_their_mean_size": 35.8}}}, {"quantity": "the energy of the whole removal from this site by that reagent, in eV", "methods_and_checks": ["A model of a step in thermal atomic layer etching. Materials and reagents are varied systematically, so this pair needn't be a known or workable etch. Each value is the energy of its equation's right side less the left, so a large positive one is a very unfavourable step. What isn't in square brackets is a gas. Each gas is the one written molecule, though some would condense or form dimers, as those of Al and Ga do strongly. Plane-wave PAW DFT, with no zero-point terms. Learned potentials proposed the structures, r²SCAN+rVV10 converged them, and any other method is a single point on those. RPBE has no dispersion term, so can put a state that dispersion binds, as it does a large adsorbed molecule, far too high. This sort missed our check against the temperatures at which chlorosilanes and TiCl₄ begin to etch fluoride powders, which tests only an order. Over 17 cases, the energy of an atom's whole removal from one flat face in r²SCAN+rVV10 put 28 of 38 like pairs (74%) in the measured order, where the mark was 75% and chance gives 50%. Those cases rest on seven slabs, and no other ligand or sort of surface was tested. With two or more ligands on the atom, one search alone can miss a far lower form. "], "members": [{"member": "1", "note": "[surface] + Ga(NMe₂)₃ → [vacancy] + AlF₂(NMe₂) + GaF(NMe₂)₂. In r²SCAN+rVV10 the vacancy can heal by 0.9 eV.", "r²SCAN+rVV10": 4.44, "HSE06-D3(BJ)": 4.06, "rev-vdW-DF2": 3.67, "RPBE": 2.24, "ωB97M-V": 4.22}, {"member": "2", "note": "[surface] + 2 Ga(NMe₂)₃ → [vacancy] + AlF(NMe₂)₂ + 2 GaF(NMe₂)₂. In r²SCAN+rVV10 the vacancy can heal by 0.9 eV.", "r²SCAN+rVV10": 4.82, "HSE06-D3(BJ)": 4.42, "rev-vdW-DF2": 4.05, "RPBE": 2.52, "ωB97M-V": 4.61}, {"member": "3", "note": "[surface] + 3 Ga(NMe₂)₃ → [vacancy] + Al(NMe₂)₃ + 3 GaF(NMe₂)₂. In r²SCAN+rVV10 the vacancy can heal by 0.9 eV.", "r²SCAN+rVV10": 5.25, "HSE06-D3(BJ)": 4.84, "rev-vdW-DF2": 4.47, "RPBE": 2.89, "ωB97M-V": 5.04}], "agreement": {"margin": 0.03, "all methods but RPBE": {"on_each_member's_sign": {"agree": 3, "disagree": 0}, "on_each_pair's_order": {"agree": 3, "disagree": 0}}, "all methods": {"on_each_member's_sign": {"agree": 3, "disagree": 0}, "on_each_pair's_order": {"agree": 3, "disagree": 0}}, "HSE06-D3(BJ) against r²SCAN+rVV10": {"on_each_member's_sign": {"agree": 3, "disagree": 0}, "on_each_pair's_order": {"agree": 3, "disagree": 0}, "mean_difference": -0.397, "mean_absolute_difference_as_percent_of_the_mean_size": 8.2, "mean_absolute_difference_in_changes_between_members_as_percent_of_their_mean_size": 3.7}, "rev-vdW-DF2 against r²SCAN+rVV10": {"on_each_member's_sign": {"agree": 3, "disagree": 0}, "on_each_pair's_order": {"agree": 3, "disagree": 0}, "mean_difference": -0.773, "mean_absolute_difference_as_percent_of_the_mean_size": 16.0, "mean_absolute_difference_in_changes_between_members_as_percent_of_their_mean_size": 1.2}, "ωB97M-V against r²SCAN+rVV10": {"on_each_member's_sign": {"agree": 3, "disagree": 0}, "on_each_pair's_order": {"agree": 3, "disagree": 0}, "mean_difference": -0.213, "mean_absolute_difference_as_percent_of_the_mean_size": 4.4, "mean_absolute_difference_in_changes_between_members_as_percent_of_their_mean_size": 1.2}, "RPBE against r²SCAN+rVV10": {"on_each_member's_sign": {"agree": 3, "disagree": 0}, "on_each_pair's_order": {"agree": 3, "disagree": 0}, "mean_difference": -2.29, "mean_absolute_difference_as_percent_of_the_mean_size": 47.3, "mean_absolute_difference_in_changes_between_members_as_percent_of_their_mean_size": 19.8}}}]}